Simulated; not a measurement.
{"formula": "TiMo4Al", "space_group": "C2/m", "property": "relaxed structure and formation energy", "method": {"name": "r²SCAN", "program": "dft", "known_error": "On alloys and other crystals with few anions or none in our tests, it missed measured formation enthalpies by 0.05 eV per atom and volumes by 1.5% on average. Its competing phases and elements may have used any of our builds. Put on one zero, their energies agreed within 0.13 meV per atom in nine of ten, but about one magnetic run in fifty ended in another state."}, "notes": ["A learned potential took the relaxation's first steps, and DFT finished it. No distortion of lower symmetry was looked for, except any that an order of spins or orbitals brings, so the crystal may be unstable against one.", "The hull is built from a list of measured and predicted phases of these elements, in the same method. Most of those were relaxed by a learned potential and then loosely by DFT, which in a few left the potential's cell as it was.", "In our tests the cohesive energies of 22 transition metals missed by 0.4 eV per atom on average, and a compound carries its elements' errors in proportion.", "The states at the Fermi level are averaged over about 0.1 eV.", "A label such as Mo1 counts that element's sites, in the structure's order.", "The formation energy is relative to ω-Ti (lower in r²SCAN than its usual form), bcc Mo and fcc Al.", "Our list of phases has no other structure of this formula, so none was compared."], "structure": {"cell": {"a": 9.825, "b": 3.169, "c": 6.311, "beta": 107.79}, "sites": [["Ti", "2a", 0, 0, 0], ["Mo", "4i", 0.3185, 0, 0.6646], ["Mo", "4i", 0.3315, 0, 0.1647], ["Al", "2c", 0, 0, 0.5]], "relaxed_in": "r²SCAN", "before_relaxation": {"source": "a calculated one from the Alexandria database", "space_group": "C2/m", "cell": {"a": 9.846, "b": 3.183, "c": 6.334, "beta": 107.74}, "sites": [["Ti", "2a", 0, 0, 0], ["Mo", "4i", 0.3198, 0, 0.6657], ["Mo", "4i", 0.3321, 0, 0.165], ["Al", "2c", 0, 0, 0.5]]}}, "values": {"formation_energy_eV_per_atom": -0.149, "energy_above_hull_meV_per_atom": 89, "cohesive_energy_eV_per_atom": 5.28, "band_gap_eV": 0.0, "states_at_fermi_level_per_eV_per_atom": 0.77, "unenhanced_sommerfeld_coefficient_mJ_per_K2_per_mol_of_atoms": 1.82, "density_g_per_cm3": 8.14, "volume_Å3_per_atom": 15.59, "magnetic_order": "none", "dimensions_of_bonding": 3, "is_polar": false, "nearest_neighbours_Å": {"Mo–Mo": 2.61, "Ti–Mo": 2.72, "Mo–Al": 2.75}, "neighbours": {"Ti": "10 Mo (4 at 2.72, 4 at 2.80 and 2 at 3.10 Å), 2 Al at 3.16 Å and 2 Ti at 3.17 Å", "Mo1": "9 Mo (4 at 2.61 to 2.63 and 5 at 3.12 to 3.27 Å), 2 Ti at 2.80 Å and 3 Al (2 at 2.81 and 1 at 2.98 Å)", "Mo2": "9 Mo (4 at 2.61 to 2.71 and 5 at 3.12 to 3.27 Å), 3 Ti (2 at 2.72 and 1 at 3.10 Å) and 2 Al at 2.75 Å", "Al": "10 Mo (4 at 2.75, 4 at 2.81 and 2 at 2.98 Å), 2 Ti at 3.16 Å and 2 Al at 3.17 Å"}, "lowest_mixture_of_other_formulas": [{"formula": "Mo3Al", "space_group": "Pm-3n", "share_of_atoms": 0.431, "formation_energy_eV_per_atom": -0.257, "structure_is_from": "the Materials Project"}, {"formula": "TiMo4", "space_group": "R-3m", "share_of_atoms": 0.392, "formation_energy_eV_per_atom": -0.137, "structure_is_from": "OQMD"}, {"formula": "Ti3MoAl2", "space_group": "P-3m1", "share_of_atoms": 0.176, "formation_energy_eV_per_atom": -0.417, "structure_is_from": "our own calculations"}], "energy_above_that_mixture_meV_per_atom": 89}, "notes_on_the_results": {"notes": ["No lower state came from starting with parallel or opposed spins."]}, "run_times": {"relaxation_and_ground_state": ["The learned potential PET-MAD, first guess at the structure, which DFT may not use (6 atoms): 9 s on 4 vCPUs (Intel Xeon).", "r²SCAN single point, 10 runs (6 atoms): from 5 s (400 k-points, light settings) to 13 s (400 k-points, spin-polarised, light settings) on 4 vCPUs (AMD EPYC), summing to 90 s.", "r²SCAN single point, 2 runs (12 atoms, spin-polarised, light settings): 5 s (200 k-points) and 6 s (225 k-points) on 16 vCPUs (AMD EPYC).", "r²SCAN relaxation (6 atoms, 480 k-points, 6 steps): 10 s on 16 vCPUs (Intel Xeon).", "r²SCAN single point with band energies (6 atoms, 540 k-points, bands at 614 k-points): 6 s on 16 vCPUs (AMD EPYC).", "Together these used 14 vCPU-minutes."]}}